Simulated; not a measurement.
{"formula": "PuAgCd", "space_group": "P-6m2", "property": "plasma frequency and Fermi velocity", "method": {"name": "r²SCAN", "program": "The DFT code and BoltzTraP2 26.3.1", "known_error": "In our tests on 28 metals, its plasma frequencies missed the measured ones by 13% in the median and were mostly too high, most of all in the magnets Fe and FeSn, at 1.7 and 2.6 times the measured."}, "notes": ["BoltzTraP2 interpolated the bands from 644 irreducible k-points. The sums over the Fermi surface are at 300 K, without spin–orbit coupling. The plasma frequency is Drude's, unscreened. All electrons are taken to have one mean free path λ, which isn't calculated. Correlations that make electrons heavier are left out.", "In reality an actinide's 5f bands are much changed by spin–orbit coupling and by correlation, which are left out, so these figures are only a rough guide wherever those bands reach the Fermi level.", "These are the figures of the magnetic order that is given, and can change much with that order.", "The remaining notes are on the crystal's structure and ground state.", "A partly filled 5f shell has several states in r²SCAN, and a calculation can end in one that is up to 0.1 eV per atom above the lowest, with another gap and another ranking of the magnetic orders. In our tests, r²SCAN's volumes for metals with moments on plutonium ran from 6% too small to 10% too large.", "The ground state's moments on plutonium are the spins alone, without the orbital moments that spin–orbit coupling brings. The real moments on plutonium, and their order, may be quite different, and in many such metals they vanish.", "DFT can miss strong correlation in the 5f bands of plutonium, so the real states at the Fermi level may be quite different.", "r²SCAN can give a metal moments that are too large, or that the real one lacks, and can choose the wrong order."], "structure": {"cell": {"a": 5.084, "c": 2.997}, "sites": [["Pu", "1a", 0, 0, 0], ["Ag", "1d", "1/3", "2/3", 0.5], ["Cd", "1f", "2/3", "1/3", 0.5]], "relaxed_in": "r²SCAN", "starting_structure": "a calculated one from the Open Quantum Materials Database"}, "values": {"plasma_frequency_eV": 3.15, "rms_fermi_velocity_1e5_m_per_s": 2.84, "resistivity_times_mean_free_path_1e-16_ohm_m2": 16.5, "lowest_plasma_frequency_eV": 2.68, "highest_plasma_frequency_eV": 3.92, "resistivity_times_mean_free_path_along_best_axis_1e-16_ohm_m2": 10.5, "resistivity_times_mean_free_path_along_worst_axis_1e-16_ohm_m2": 22.9}, "ground_state": {"method": "r²SCAN", "program": "dft", "energy_above_hull_meV_per_atom": 0, "magnetic_order": "antiferromagnetic"}, "notes_on_the_results": {"notes": ["The plasma frequency is 2.68 eV in the ab plane and 3.92 along c, with a root mean square of 3.15. On their own k-mesh, these sums have 1.05 states per eV and atom at the Fermi level.", "The resistivity times λ is 22.9 × 10⁻¹⁶ Ω m² in the ab plane and 10.5 along c, with a harmonic mean of 16.5."]}, "run_times": {"this_property": ["r²SCAN single point with band energies, 5 runs (6 atoms, 616 k-points, spin-polarised): from 59 s (bands at 112 k-points) to 2.1 min (bands at 644 k-points) on 16 vCPUs (Intel Xeon), summing to 7.5 min.", "BoltzTraP2, band interpolation and Boltzmann transport, 3 runs (6 atoms, 12 bands): from 6 s (112 irreducible k-points) to 10 s (644 irreducible k-points) on 4 vCPUs (AMD EPYC), summing to 22 s.", "Together these used 2.0 vCPU-hours."]}}